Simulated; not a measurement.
{"formula": "CaScIn2", "space_group": "P4/mmm", "property": "electric field gradients and quadrupole couplings", "method": {"name": "r²SCAN", "program": "dft", "known_error": "In our tests on 74 crystals, 83 quadrupole couplings of various elements lay typically 10% from the measured ones, and within 25% four times in five, though small ones can be far off."}, "notes": ["The gradients are for atoms at rest. Vzz is the tensor's principal value of largest size. A coupling is the size of eQVzz/h, for the isotope's tabulated quadrupole moment Q (Stone, IAEA, INDC(NDS)-0833, 2021).", "Spin–orbit coupling is left out, which can move the gradients at and beside In. In our tests it moved some heavy elements' by next to nothing, and Bi's in Bi₂Se₃ by over half."], "caution": "Some of these results are doubtful; see the notes after them.", "structure": {"cell": {"a": 4.727, "c": 4.427}, "sites": [["Sc", "1a", 0, 0, 0], ["Ca", "1c", 0.5, 0.5, 0], ["In", "2e", 0, 0.5, 0.5]], "relaxed_in": "r²SCAN", "starting_structure": "a guess, made by putting other elements into a known structure and scaling its cell"}, "values": {"sites": {"Sc": {"Vzz_1e21_V_per_m2": -1.03, "asymmetry": 0.0, "isotope": "45Sc", "quadrupole_coupling_size_MHz": 5.48, "highest_NQR_line_MHz": 1.17}, "Ca": {"Vzz_1e21_V_per_m2": -0.2, "asymmetry": 0.0, "isotope": "43Ca", "quadrupole_coupling_size_MHz": 0.199, "highest_NQR_line_MHz": 0.043}, "In": {"Vzz_1e21_V_per_m2": -13.9, "asymmetry": 0.32, "Vzz_axis": "along c", "isotope": "115In", "quadrupole_coupling_size_MHz": 260, "highest_NQR_line_MHz": 43.0}}}, "ground_state": {"method": "r²SCAN", "program": "dft", "energy_above_hull_meV_per_atom": 83, "magnetic_order": "none"}, "notes_on_the_results": {"notes": ["By Löwdin's projections, In's p orbital along the axis of Vzz holds 1.01 electrons, and the two across it 0.74 each on average. These counts move charge from anions to cations, so they compare only between sites with like neighbours, and to about 0.03 electron. In our tests such counts followed large changes of a gradient, but not always those of about 10%.", "At Sc and Ca, a coarser mesh of k-points may change the gradient by up to a quarter, or by 0.04 × 10²¹ V/m² where it is small."]}, "run_times": {"this_property": ["r²SCAN single point with electric field gradients (4 atoms, 9,826 k-points): 15 s on 16 vCPUs (AMD EPYC).", "r²SCAN single point with electric field gradients (4 atoms, 3,744 k-points): 17 s on 4 vCPUs (AMD EPYC).", "r²SCAN single point (4 atoms, 2,178 k-points): 13 s on 4 vCPUs (AMD EPYC).", "Together these used 6.0 vCPU-minutes."]}}